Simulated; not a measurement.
{"formula": "Sr2RhPdBi4", "space_group": "Amm2", "property": "optical response and colour of a metal", "method": {"name": "r²SCAN+rVV10", "program": "dft", "known_error": "In our tests on 21 metals, its reflectance near 633 nm missed the measured one by 4 percentage points in the median, but by 19 to 28 in copper, TiN and AuAl₂, and in an earlier test by 38 in VN."}, "notes": ["The spectrum is that of independent particles, without local fields or spin–orbit coupling. The free electrons' damping isn't calculated, but taken as 0.1 eV. The transitions between bands are smeared by 0.1 eV, and their lifetimes, which would smooth peaks and dips, are left out.", "A reflectance is a flat surface's at normal incidence, and the colour is that of its mirror reflection in daylight. They and ε are means over polarisations. The film is free-standing and has that mean ε, and the sunlight is AM1.5G. The sphere is far smaller than the wavelength, and a value for a range is a mean over photon energy.", "The lowest plasmon is taken as the first energy at which ε₁ rises through zero with an ε₂ under 2, or under 5 if that zero is sharp. The strongest peak of energy loss can lie far higher. Over 8 eV ε₁ often grazes zero, so the plasmon can be many eV wide, and another zero could have counted. Its energy hasn't been tested against measurement."], "structure": {"cell": {"a": 5.031, "b": 4.79, "c": 19.13}, "sites": [["Sr", "2a", 0, 0, 0], ["Sr", "2b", 0.5, 0, 0.2172], ["Rh", "2a", 0, 0, 0.7955], ["Pd", "2b", 0.5, 0, 0.4283], ["Bi", "2a", 0, 0, 0.3607], ["Bi", "2a", 0, 0, 0.6585], ["Bi", "2b", 0.5, 0, 0.5674], ["Bi", "2b", 0.5, 0, 0.8555]], "relaxed_in": "r²SCAN+rVV10", "starting_structure": "a calculated one from the Open Quantum Materials Database"}, "values": {"unscreened_plasma_energy_of_free_electrons_eV": 3.08, "least_unscreened_plasma_energy_over_polarisations_eV": 1.89, "polarisation_of_plasmon_and_onset": "along b", "lowest_plasmon_eV": 11.92, "interband_onset_eV": null, "reflectance_percent": {"450 nm": 41, "550 nm": 46, "633 nm": 52, "650 nm": 53}, "permittivity_at_633_nm": {"ε1": -2.4, "ε2": 13}, "interband_ε2": {"0.5 eV": 59, "0.75 eV": 45, "1 eV": 35, "1.25 eV": 28, "1.5 eV": 19, "2 eV": 13, "3 eV": 9.3, "5 eV": 7.1}, "plasmonic_quality_−ε1/ε2_at_633_nm": 0.18, "colour_CIELAB": {"L*": 74, "a*": 4, "b*": 6, "C*": 7}, "sunlight_absorbed_by_an_opaque_piece_percent": 44, "daylight_through_a_10_nm_film_percent": 36, "width_of_hyperbolic_range_eV": 0.0, "absorption_of_a_small_sphere_in_water_um2_per_um3": {"400 to 700 nm": 21, "700 to 1350 nm": 6.9}, "mean_interband_ε2_from_800_to_2500_nm": 36}, "ground_state": {"method": "r²SCAN+rVV10", "program": "dft", "energy_above_hull_meV_per_atom": 51, "magnetic_order": "none"}, "notes_on_the_results": {"notes": ["The free electrons' plasma energy is 3.08 eV (3.2 along a, 3.8 along b and 1.9 along c). The plasmon is given for light polarised along b, where the crystal conducts best. That polarisation's ε₁ first rises through zero at 2.14 eV, but with an ε₂ of 7.2 that is too damped to count as a plasmon. The lowest zero that is sharp, or has little loss, is the plasmon at 11.92 eV.", "For light polarised along b, the ε₂ of the transitions between bands is already over 1 at 0.3 eV, the lowest energy that is looked at, so no onset is given. A clear window, in which it stays under 1 just above the plasmon, is looked for only where the plasmon lies under 5 eV.", "At 633 nm, by axis, ε is −8.8 + 11i along a, −0.37 + 8.5i along b and 2.0 + 20i along c. Depending on the polarisation, it reflects 64% along a, 40% along b and 52% along c, a contrast of 24 points.", "The absorption of a small sphere of it in water has no strong, clear peak between 0.5 and 5 eV, but rises to 71 μm² per μm³ by 5 eV. The sphere's plasmon needs ε₁ near −3.5 and a small ε₂.", "From 0.3 eV, the lowest energy that is looked at, to 2.13 eV, ε₁ is negative for one polarisation and positive for another, and that is the widest of several such stretches. But to count as hyperbolic it has to be larger in size than ε₂ in both, and no such range is 0.05 eV wide. Within that stretch it comes nearest at 0.61 eV, where ε is −11 + 77i along a, −24 + 58i along b and 17 + 43i along c."]}, "run_times": {"this_property": ["r²SCAN+rVV10 single point with independent-particle optics (8 atoms, 280 k-points, 140-point k-mesh for the optics, 142 bands, k·p interpolation between the k-points): 2.2 min on 4 vCPUs (AMD EPYC)."]}}